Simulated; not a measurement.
{"material": "amorphous SiO₂/largely crystalline HfO₂ with an oxide layer of U, at 3.6×10¹⁴ cations/cm²", "family": "thinner and thicker dipole layers between amorphous silica and largely crystalline hafnia", "design": {"dopant": "U", "codopant": null, "share": 50, "cations": 4}, "added_cations_1e14_per_cm2": {"U": 3.63}, "method": "Learned potentials made this structure. NEP89 quenched the two films, and PET-MAD relaxed them, and then, with every mass set to 25 u, melted the middle of the stack at 5000 K, held it at 3200 K for 4.5 ps, cooled it to 1400 K in 9 ps and then to 100 K, and relaxed it. r²SCAN at 500 eV (PAW, Γ point, dipole correction) then relaxed it for up to 12 steps, towards 0.12 eV/Å. Atoms tagged 0 stayed where the potentials put them, and those tagged 2 moved as one body. The undoped stacks' and crystalline oxides' values were calculated beforehand in the DFT code, with the same PAW files. A threshold shift is the vacuum step of a blank, which is the same stack with a layer of HfO₂, less this stack's. The blank's layer has as many cations as this one. What HSE06 adds to the blank is taken from a blank with eight. No cell was tested for whether bonds still join the silica to the hafnia.", "check_against_measurements": "At this dose the method failed its check. With La, Al and Y, mean shifts from the blank were 0.165 V off, where predicting no shift gives 0.166, though the three came out in the measured order. From the stack with no layer, which wasn't the check's zero, they were 0.05 V off. The measured values were interpolated or scaled from other doses, and the other elements and quantities are unchecked at this one. No measured shift was compared for U.", "limits": "There is no silicon channel, gate metal or fixed charge, and the layer was put at the interface by hand. The potentials have no explicit long-range electrostatics. PET-MAD's energies favour large dipoles more than r²SCAN's do, so it probably exaggerates differences between layers. The slab's free faces can set its gap. The melt's height is fixed by an assumed volume for each oxide, which the added thickness mostly repeats.", "note": "This is one small glass. Its step scatters from glass to glass by 0.6 to 1.2 V, depending on the layer, so only the mean of many is a prediction. A state's shares are as the DFT code divides it among the atoms, and another division would give other shares.", "zero_of_the_shifts": "The blank only adds HfO₂ to HfO₂, which should shift nothing, yet its vacuum step lies 0.21 ± 0.05 V from that of the stack with no layer, for an unknown cause. So the zero of these shifts is unsure by about that much, and those from the blank were mostly more negative than the measured ones.", "threshold_shift_of_all_cells_V": {"mean": -0.295, "standard_error": 0.068, "cells": 122, "mean_from_the_stack_with_no_layer": -0.094}, "r2SCAN": {"vacuum_step_hafnia_less_silica_eV": -1.045, "slab_gap_eV": 1.176, "highest_filled_state_shares": {"O": 0.94, "Si": 0.0, "Hf": 0.05, "U": 0.0}, "lowest_empty_state_shares": {"O": 0.11, "Si": 0.0, "Hf": 0.0, "U": 0.88}, "threshold_shift_V": 0.352, "largest_force_left_eV_per_angstrom": 0.116, "dopants": {"U": {"effective_coordination_number": 4.58, "oxygen_bond_angstrom": 2.029, "share_of_its_oxygens_on_Si": 0.43, "share_of_its_oxygens_on_Hf": 0.48}}, "Si_O_Si_bridges": 41, "oxygens_on_one_Si": 14, "O_O_bonds": 0}, "structure_from_the_learned_potentials": {"cell_angstrom": [10.5, 10.5, 29.0], "elements": "O Si O O Si O O O O O O O Si Si O O Si Si O O Si O O O O O O Si Si O Si Si O Si Si Si O Si O O O Si Si O O O O O Si Si O O Si Si O O O O O O Si O O O O Si O O O O Si O O O O Hf O O Hf O O O O O O O Hf O O O O O O Hf O O O O Hf O O O Hf Hf O O Hf Hf O O O O O O O O Hf O Hf O Hf Hf O Hf O Hf O Hf O Hf Hf O Hf O O Hf O Hf Hf O O Hf O Hf O O O O O O O O O O U O U O U U", "tags": "1110101000100111000001001001111110110001010111110001001000010100101100101222221122111122212121221122121111222111111212221222212121112121222112111111111111111111", "positions_angstrom": [[4.898, 4.728, 10.435], [0.428, 10.295, 16.173], [10.027, 0.202, 11.407], [10.174, 3.996, 5.473], [4.269, 1.094, 10.77], [6.128, 1.006, 5.951], [5.8, 1.558, 10.526], [4.032, 7.667, 8.574], [0.287, 7.834, 7.789], [8.171, 8.088, 8.139], [4.226, 0.865, 14.875], [9.475, 1.37, 5.864], [5.433, 10.312, 6.845], [3.576, 3.954, 9.818], [9.778, 8.521, 10.112], [7.685, 0.093, 12.291], [9.619, 8.668, 8.539], [2.504, 10.096, 7.107], [2.319, 4.42, 5.852], [2.261, 8.677, 6.305], [0.765, 8.012, 6.245], [6.764, 6.744, 10.18], [1.303, 0.606, 6.734], [10.314, 9.224, 5.634], [9.422, 8.235, 12.678], [5.412, 8.695, 6.528], [7.575, 3.194, 5.775], [1.937, 7.434, 11.772], [4.129, 0.024, 13.549], [3.509, 2.301, 9.975], [7.03, 9.997, 13.604], [8.621, 0.989, 11.307], [10.28, 4.176, 10.037], [4.936, 7.294, 7.27], [5.988, 5.729, 11.227], [0.774, 4.839, 11.128], [6.409, 2.52, 8.077], [6.594, 1.3, 9.139], [6.242, 6.45, 7.717], [2.287, 4.388, 10.729], [8.523, 5.543, 8.697], [10.206, 9.104, 11.558], [10.264, 0.127, 6.518], [8.082, 1.067, 9.774], [0.002, 4.53, 12.543], [1.762, 0.621, 16.062], [0.129, 6.531, 16.285], [7.592, 8.683, 14.366], [9.132, 2.937, 6.182], [0.816, 5.0, 6.105], [6.099, 10.469, 8.328], [3.093, 7.797, 10.734], [6.217, 2.586, 6.452], [9.75, 4.507, 8.571], [0.348, 9.029, 15.012], [9.269, 3.171, 7.786], [0.504, 5.069, 7.703], [4.152, 6.164, 6.394], [0.719, 6.55, 5.541], [4.312, 10.029, 10.31], [3.755, 4.588, 6.624], [2.487, 6.743, 13.12], [2.544, 9.824, 8.699], [3.454, 4.271, 8.188], [1.247, 8.89, 11.952], [7.463, 6.754, 8.71], [5.244, 6.706, 12.296], [6.598, 3.794, 19.373], [3.888, 0.28, 6.704], [4.923, 3.544, 6.126], [3.499, 8.833, 9.584], [9.679, 10.195, 7.981], [3.442, 9.572, 17.794], [2.62, 2.507, 21.507], [10.395, 2.499, 21.701], [4.024, 7.749, 21.997], [2.653, 0.75, 23.458], [7.904, 0.751, 23.458], [10.038, 7.62, 18.083], [3.788, 7.788, 19.835], [10.388, 5.996, 21.706], [7.898, 4.25, 23.472], [6.081, 6.463, 18.531], [6.292, 9.083, 18.257], [9.688, 0.675, 15.662], [1.315, 0.6, 19.658], [9.271, 4.246, 21.997], [2.648, 4.248, 23.467], [0.214, 0.744, 23.516], [10.473, 2.537, 18.361], [2.612, 5.993, 21.51], [1.214, 7.568, 19.269], [7.862, 5.994, 21.511], [7.533, 5.571, 19.42], [7.871, 2.51, 21.511], [10.395, 9.494, 21.698], [1.391, 3.914, 16.251], [4.896, 5.841, 14.791], [1.362, 2.498, 23.089], [7.901, 7.747, 23.462], [3.332, 6.392, 17.567], [5.46, 7.754, 23.527], [4.725, 7.76, 17.913], [3.62, 0.845, 16.764], [7.242, 2.997, 14.271], [8.78, 7.964, 19.644], [4.024, 4.25, 21.996], [6.613, 2.502, 23.094], [5.141, 9.498, 21.705], [8.258, 3.207, 17.37], [9.158, 0.706, 19.934], [5.275, 8.367, 15.955], [8.592, 5.984, 14.408], [3.777, 4.158, 19.864], [0.406, 9.442, 17.588], [0.21, 7.747, 23.522], [5.027, 2.383, 19.125], [5.464, 0.75, 23.519], [9.276, 7.745, 21.994], [5.457, 4.25, 23.526], [7.634, 9.961, 19.438], [4.03, 0.752, 21.993], [2.649, 7.747, 23.464], [6.608, 5.999, 23.097], [5.146, 2.502, 21.704], [8.316, 2.455, 19.282], [5.138, 6.002, 21.71], [2.208, 9.408, 19.382], [2.619, 9.497, 21.509], [2.676, 5.884, 19.328], [8.17, 1.919, 15.869], [3.284, 9.112, 13.809], [1.361, 9.494, 23.089], [7.166, 4.852, 11.967], [7.871, 9.497, 21.51], [1.761, 2.489, 19.455], [0.207, 4.246, 23.523], [9.281, 0.746, 21.992], [6.611, 9.499, 23.091], [3.939, 0.892, 19.955], [6.974, 0.449, 14.942], [1.357, 5.994, 23.093], [9.082, 4.18, 19.982], [7.077, 9.396, 16.388], [3.041, 2.364, 17.99], [0.84, 6.459, 11.081], [5.502, 9.68, 13.181], [7.948, 0.381, 17.511], [9.038, 5.744, 18.034], [3.759, 0.998, 12.306], [8.635, 8.208, 16.647], [8.801, 2.428, 11.961], [6.629, 1.164, 19.686], [5.391, 1.662, 17.327], [4.314, 7.374, 14.1], [9.533, 3.369, 15.104], [8.594, 3.983, 13.297], [1.208, 4.612, 18.953], [10.39, 4.279, 17.141], [9.637, 7.541, 14.671]]}, "structure_after_r2SCAN": {"cell_angstrom": [10.5, 10.5, 29.0], "elements": "O Si O O Si O O O O O O O Si Si O O Si Si O O Si O O O O O O Si Si O Si Si O Si Si Si O Si O O O Si Si O O O O O Si Si O O Si Si O O O O O O Si O O O O Si O O O O Si O O O O Hf O O Hf O O O O O O O Hf O O O O O O Hf O O O O Hf O O O Hf Hf O O Hf Hf O O O O O O O O Hf O Hf O Hf Hf O Hf O Hf O Hf O Hf Hf O Hf O O Hf O Hf Hf O O Hf O Hf O O O O O O O O O O U O U O U U", "tags": "1110101000100111000001001001111110110001010111110001001000010100101100101222221122111122212121221122121111222111111212221222212121112121222112111111111111111111", "positions_angstrom": [[4.876, 4.753, 10.429], [0.162, 10.644, 16.091], [9.967, 0.264, 11.458], [10.174, 3.996, 5.473], [4.23, 1.111, 10.719], [6.128, 1.006, 5.951], [5.775, 1.556, 10.515], [4.032, 7.667, 8.574], [0.287, 7.834, 7.789], [8.171, 8.088, 8.139], [4.015, 1.0, 14.806], [9.475, 1.37, 5.864], [5.433, 10.312, 6.845], [3.563, 3.965, 9.801], [9.755, 8.561, 10.116], [7.573, 0.171, 12.23], [9.619, 8.668, 8.539], [2.504, 10.096, 7.107], [2.319, 4.42, 5.852], [2.261, 8.677, 6.305], [0.765, 8.012, 6.245], [6.742, 6.791, 10.167], [1.303, 0.606, 6.734], [10.314, 9.224, 5.634], [9.321, 8.315, 12.666], [5.412, 8.695, 6.528], [7.575, 3.194, 5.775], [1.873, 7.451, 11.75], [3.936, 0.136, 13.494], [3.507, 2.317, 9.9], [6.851, 10.154, 13.529], [8.572, 1.066, 11.312], [10.272, 4.167, 10.04], [4.936, 7.294, 7.27], [5.937, 5.785, 11.186], [0.769, 4.83, 11.125], [6.409, 2.52, 8.077], [6.594, 1.3, 9.139], [6.242, 6.45, 7.717], [2.283, 4.387, 10.73], [8.523, 5.543, 8.697], [10.143, 9.166, 11.553], [10.264, 0.127, 6.518], [8.085, 1.118, 9.764], [0.018, 4.528, 12.554], [1.474, 1.01, 15.943], [-0.055, 6.948, 16.306], [7.38, 8.832, 14.307], [9.132, 2.937, 6.182], [0.816, 5.0, 6.105], [6.099, 10.469, 8.328], [3.043, 7.824, 10.732], [6.217, 2.586, 6.452], [9.75, 4.507, 8.571], [0.096, 9.38, 14.939], [9.269, 3.171, 7.786], [0.504, 5.069, 7.703], [4.152, 6.164, 6.394], [0.719, 6.55, 5.541], [4.303, 10.03, 10.313], [3.755, 4.588, 6.624], [2.46, 6.799, 13.107], [2.544, 9.824, 8.699], [3.454, 4.271, 8.188], [1.168, 8.894, 11.947], [7.463, 6.754, 8.71], [5.204, 6.754, 12.271], [6.251, 4.258, 19.254], [3.888, 0.28, 6.704], [4.923, 3.544, 6.126], [3.494, 8.835, 9.579], [9.679, 10.195, 7.981], [3.161, 10.024, 17.703], [2.257, 2.973, 21.431], [10.031, 2.965, 21.626], [3.661, 8.214, 21.921], [2.289, 1.216, 23.382], [7.541, 1.217, 23.382], [9.766, 8.044, 18.104], [3.472, 8.247, 19.758], [10.025, 6.461, 21.63], [7.535, 4.716, 23.396], [5.747, 6.905, 18.475], [5.969, 9.484, 18.166], [9.375, 0.965, 15.612], [0.963, 1.059, 19.586], [8.908, 4.712, 21.921], [2.285, 4.713, 23.391], [-0.15, 1.21, 23.44], [10.193, 2.958, 18.267], [2.248, 6.459, 21.434], [0.918, 8.034, 19.27], [7.498, 6.459, 21.436], [7.209, 6.041, 19.35], [7.508, 2.975, 21.435], [10.031, 9.96, 21.622], [1.062, 4.397, 16.218], [4.818, 6.065, 14.849], [0.998, 2.964, 23.013], [7.538, 8.212, 23.386], [3.005, 6.804, 17.507], [5.096, 8.219, 23.451], [4.38, 8.177, 17.855], [3.328, 1.258, 16.652], [7.075, 3.225, 14.159], [8.444, 8.395, 19.59], [3.661, 4.716, 21.92], [6.25, 2.967, 23.018], [4.777, 9.964, 21.629], [7.962, 3.584, 17.279], [8.773, 1.159, 19.84], [5.035, 8.597, 15.874], [8.562, 6.122, 14.43], [3.399, 4.592, 19.775], [0.158, 9.837, 17.529], [-0.154, 8.213, 23.446], [4.681, 2.858, 19.001], [5.101, 1.216, 23.443], [8.913, 8.21, 21.918], [5.094, 4.716, 23.45], [7.25, 10.414, 19.382], [3.667, 1.218, 21.917], [2.286, 8.212, 23.388], [6.245, 6.465, 23.021], [4.782, 2.968, 21.628], [7.941, 2.917, 19.239], [4.774, 6.467, 21.635], [1.907, 9.911, 19.31], [2.255, 9.963, 21.433], [2.322, 6.34, 19.27], [7.849, 2.181, 15.848], [3.11, 9.233, 13.743], [0.997, 9.96, 23.013], [7.142, 4.95, 11.934], [7.507, 9.963, 21.434], [1.488, 2.927, 19.379], [-0.157, 4.711, 23.447], [8.918, 1.212, 21.916], [6.248, 9.964, 23.015], [3.547, 1.372, 19.852], [6.758, 0.649, 14.826], [0.994, 6.46, 23.017], [8.746, 4.631, 19.883], [6.807, 9.663, 16.327], [2.721, 2.792, 17.871], [0.804, 6.452, 11.058], [5.325, 9.803, 13.12], [7.59, 0.725, 17.408], [8.702, 6.21, 17.953], [3.624, 1.084, 12.222], [8.426, 8.567, 16.582], [8.716, 2.509, 11.976], [6.25, 1.616, 19.582], [5.088, 2.138, 17.198], [4.26, 7.537, 14.024], [9.332, 3.532, 15.045], [8.542, 4.13, 13.259], [0.845, 5.08, 18.872], [10.04, 4.672, 17.112], [9.421, 7.816, 14.701]]}, "run_times": ["melt and quench of 2 cells with the learned potential PET-MAD, 64 runs (160 atoms): 1,976 to 4,891 s each on 4 vCPUs (AMD EPYC, Intel Xeon).", "r²SCAN relaxation, 128 runs (160 atoms): 357 to 4,882 s each on 16 vCPUs (AMD EPYC, Intel Xeon).", "HSE06 single point, 4 runs (160 atoms): 571 to 777 s each on 16 vCPUs (AMD EPYC)."]}